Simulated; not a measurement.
{"formula": "Rh2InSn", "space_group": "P4/mmm", "property": "orbital make-up of the electronic states", "method": {"name": "r²SCAN, with Löwdin's projections of the states", "program": "our DFT code", "known_error": "In our tests on 61 crystals, our DFT code and VASP agreed within 0.05 eV on a centre and 1 point on a share nine times in ten, but another choice of orbitals often changes a share by 10 to 60% of itself, and typically moves a centre by 0.1 eV, or by 0.3 for an early metal's d and 0.7 for a metal's p."}, "notes": ["Our DFT code projects the states on free atoms' orbitals, made orthogonal by Löwdin's method, and our own script averages over energy, so counts and shares are approximate.", "A shell's centre is the mean energy of the middle 80% of its filled states, over all its element's atoms, and its marks are the means around their 10% and 90% points. Its count includes its share of the bonds, so a formally empty shell has one too.", "Energies are from the Fermi level, and states are counted down to −12 eV, or −17 for In 5s, In 5p, Sn 5s and Sn 5p. A shell may have gaps between its marks, so its centre is a mean and needn't be a level. Weight in a distant band can pull a mark far out, and the centre too.", "Densities of states are of both spins, and are converged to about 5%, except beside narrow peaks and in dips. Those at the Fermi level are averaged over about 0.1 eV, so beside a steep edge they take in its tail.", "The rest of the states lies in shells that aren't named, such as most elements' outer s, or in no orbital, as between the atoms. Most metals' empty p shells aren't projected on, so their neighbours' counts and shares take in part of that weight.", "These states are calculated without spin–orbit coupling, which would split In 5p and Sn 5p."], "structure": {"cell": {"a": 4.373, "c": 3.486}, "sites": [["Rh", "2e", 0, 0.5, 0.5], ["In", "1a", 0, 0, 0], ["Sn", "1c", 0.5, 0.5, 0]], "relaxed_in": "r²SCAN", "starting_structure": "a calculated one from the Alexandria database"}, "values": {"filled_shells": {"Rh 4d": {"electrons_per_atom": 8.5, "centre_eV": -2.74, "lower_mark_eV": -4.9, "upper_mark_eV": -1.3}, "In 5s": {"electrons_per_atom": 1.0, "centre_eV": -7.17, "lower_mark_eV": -9.8, "upper_mark_eV": -3.4}, "In 5p": {"electrons_per_atom": 2.0, "centre_eV": -4.6, "lower_mark_eV": -9.2, "upper_mark_eV": -1.6}, "Sn 5s": {"electrons_per_atom": 1.2, "centre_eV": -8.78, "lower_mark_eV": -10.7, "upper_mark_eV": -4.0}, "Sn 5p": {"electrons_per_atom": 2.5, "centre_eV": -4.65, "lower_mark_eV": -7.8, "upper_mark_eV": -1.6}}, "states_at_the_fermi_level_per_eV_per_atom": 0.44, "mean_states_per_eV_per_atom_in_ranges_from_the_fermi_level": {"−1.5 to 0 eV": 0.44, "−0.3 to 0 eV": 0.42, "0 to 0.3 eV": 0.72, "0 to 1.5 eV": 0.44}, "shares_at_the_fermi_level_percent": {"Rh 4d": 59, "Sn 5p": 14, "In 5p": 9, "In 5s": 6, "Sn 5s": 6, "the rest": 5}, "states_at_the_fermi_level_per_eV_per_atom_of_its_element": {"Rh 4d": 0.53, "In 5s": 0.11, "In 5p": 0.16, "Sn 5s": 0.1, "Sn 5p": 0.26}}, "ground_state": {"method": "r²SCAN", "program": "our DFT code", "energy_above_hull_meV_per_atom": 83, "magnetic_order": "none"}, "notes_on_the_results": {"notes": ["Within 1.5 eV of the Fermi level the density of states, per eV and atom and averaged over about 0.1 eV, is highest (0.86) at the lower end of that range. Within 1.5 eV of the Fermi level it is lowest (0.29) at +1.25 eV."]}, "run_times": {"this_property": ["Our DFT code, r²SCAN single point with density of states (4 atoms, 640 k-points, 4,275-point k-mesh for the density of states): 44 s on 4 vCPUs (Intel Xeon)."]}}